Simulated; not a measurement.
{"formula": "Zr4RhN2", "space_group": "Cmcm", "property": "plasma frequency and Fermi velocity", "method": {"name": "r²SCAN", "program": "The DFT code and BoltzTraP2 26.3.1", "known_error": "In our tests on 28 metals, its plasma frequencies missed the measured ones by 13% in the median and were mostly too high, most of all in the magnets Fe and FeSn, at 1.7 and 2.6 times the measured."}, "notes": ["BoltzTraP2 interpolated the bands from 1188 irreducible k-points. The sums over the Fermi surface are at 300 K, without spin–orbit coupling. The plasma frequency is Drude's, unscreened. All electrons are taken to have one mean free path λ, which isn't calculated. Correlations that make electrons heavier are left out."], "structure": {"cell": {"a": 3.302, "b": 11.126, "c": 11.832}, "sites": [["Zr", "4a", 0, 0, 0], ["Zr", "4c", 0, 0.4276, 0.25], ["Zr", "8f", 0, 0.2663, 0.6077], ["Rh", "4c", 0, 0.1104, 0.25], ["N", "8f", 0, 0.3671, 0.0593]], "relaxed_in": "r²SCAN", "starting_structure": "a calculated one from the Alexandria database"}, "values": {"plasma_frequency_eV": 3.27, "rms_fermi_velocity_1e5_m_per_s": 3.72, "resistivity_times_mean_free_path_1e-16_ohm_m2": 18.9, "lowest_plasma_frequency_eV": 1.99, "highest_plasma_frequency_eV": 4.1, "resistivity_times_mean_free_path_along_best_axis_1e-16_ohm_m2": 12.6, "resistivity_times_mean_free_path_along_worst_axis_1e-16_ohm_m2": 42.5}, "ground_state": {"method": "r²SCAN", "program": "dft", "energy_above_hull_meV_per_atom": 15, "magnetic_order": "none"}, "notes_on_the_results": {"notes": ["The plasma frequency is 4.10 eV along a, 3.37 along b and 1.99 along c, with a root mean square of 3.27. On their own k-mesh, these sums have 0.46 states per eV and atom at the Fermi level.", "The resistivity times λ is 12.6 × 10⁻¹⁶ Ω m² along a, 17.9 along b and 42.5 along c, with a harmonic mean of 18.9."]}, "run_times": {"this_property": ["r²SCAN single point with band energies, 7 runs (14 atoms, 192 k-points): from 16 s (bands at 90 k-points) to 44 s (bands at 1,188 k-points) on 16 vCPUs, summing to 3.1 min.", "BoltzTraP2, band interpolation and Boltzmann transport, 4 runs (14 atoms, 7 bands): from 3 s (90 irreducible k-points) to 13 s (1,188 irreducible k-points) on 4 vCPUs (AMD EPYC), summing to 25 s.", "Together these used 52 vCPU-minutes."]}}